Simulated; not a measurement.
{"material": "amorphous SiO₂/largely crystalline HfO₂ with an oxide layer of 75% B and 25% P", "family": "dipole layers between amorphous silica and largely crystalline hafnia", "design": {"dopant": "P", "codopant": "B", "share": 75}, "added_cations_1e14_per_cm2": {"B": 5.44, "P": 1.81}, "method": "Learned potentials made this structure. NEP89 quenched the two films, and PET-MAD relaxed them, and then, with every mass set to 25 u, melted the middle of the stack at 5000 K, held it at 3200 K for 4.5 ps, cooled it to 1400 K in 9 ps and then to 100 K, and relaxed it. r²SCAN at 500 eV (PAW, Γ point, dipole correction) then relaxed it for up to 12 steps, towards 0.12 eV/Å. Atoms tagged 0 stayed where the potentials put them, and those tagged 2 moved as one body. The undoped stacks' and crystalline oxides' values were calculated beforehand in the DFT code, with the same PAW files. A threshold shift is the vacuum step of a blank, which is the same stack with a layer of HfO₂, less this stack's. In trials with P alone, no chain of bonds joined the silica to the hafnia in 3 of 16 cells. The shift of such a cell is that of two separate faces with the oxide between them, and not of a bonded gate stack.", "check_against_measurements": "This method missed its check: for six elements, differences between mean shifts were 0.32 V off, where 0.25 was allowed and predicting no change gives 0.44. That supports a large change's direction, and not its size. The other quantities are unchecked. No measured shift was compared for B. No measured shift was compared for P.", "limits": "There is no silicon channel, gate metal or fixed charge, and the layer was put at the interface by hand. The potentials have no explicit long-range electrostatics. PET-MAD's energies favour large dipoles more than r²SCAN's do, so it probably exaggerates differences between layers. The slab's free faces can set its gap. The melt's height is fixed by an assumed volume for each oxide, which the added thickness mostly repeats.", "note": "This is one small glass. Its step scatters from glass to glass by 0.6 to 1.2 V, depending on the layer, so only the mean of many is a prediction. A state's shares are as the DFT code divides it among the atoms, and another division would give other shares.", "zero_of_the_shifts": "The blank only adds HfO₂ to HfO₂, which should shift nothing, yet its vacuum step lies 0.26 ± 0.05 V from that of the stack with no layer, for an unknown cause. So the zero of these shifts is unsure by about that much, and those from the blank were mostly more negative than the measured ones.", "threshold_shift_of_all_cells_V": {"mean": -0.31, "standard_error": 0.099, "cells": 124, "mean_from_the_stack_with_no_layer": -0.061}, "r2SCAN": {"vacuum_step_hafnia_less_silica_eV": -1.133, "slab_gap_eV": 4.416, "highest_filled_state_shares": {"O": 0.96, "Si": 0.0, "Hf": 0.04, "B": 0.0, "P": 0.0}, "lowest_empty_state_shares": {"O": 0.41, "Si": 0.0, "Hf": 0.59, "B": 0.0, "P": 0.0}, "threshold_shift_V": -0.728, "largest_force_left_eV_per_angstrom": 0.098, "dopants": {"B": {"effective_coordination_number": 2.95, "oxygen_bond_angstrom": 1.368, "share_of_its_oxygens_on_Si": 0.2, "share_of_its_oxygens_on_Hf": 0.53}, "P": {"effective_coordination_number": 3.86, "oxygen_bond_angstrom": 1.53, "share_of_its_oxygens_on_Si": 0.12, "share_of_its_oxygens_on_Hf": 0.62}}, "Si_O_Si_bridges": 45, "oxygens_on_one_Si": 6, "O_O_bonds": 0}, "structure_from_the_learned_potentials": {"cell_angstrom": [10.5, 10.5, 29.0], "elements": "O O O O Si O Si O O O O O Si O O Si Si Si O Si Si O O O Si O Si O O Si O O O Si O O O O O Si Si O O Si O O O O O Si Si O O O O O O Si Si O Si O O O Si Si O O Si O O Si O Hf Hf O O O O O O O O O O O O Hf O O Hf Hf O O O Hf Hf O O Hf O Hf Hf O Hf Hf Hf Hf O O Hf O Hf O O O O O O O O O O Hf O O O O Hf Hf Hf Hf O O O O Hf O Hf O O Hf O O B O O O O B B P O O O P O B B O B O O O O O", "tags": "0100111100100001010001101111000100100000111011001000101111110001101011012121122222111221122212221112111211211122221211112111212221121222222121111111111111111111111111", "positions_angstrom": [[7.958, 3.794, 7.637], [6.11, 8.519, 10.045], [5.118, 6.359, 5.337], [9.864, 5.05, 6.086], [2.838, 9.829, 9.505], [0.697, 2.896, 9.678], [3.443, 4.241, 11.068], [6.374, 10.097, 12.098], [9.252, 0.925, 7.788], [0.346, 1.408, 5.655], [3.738, 5.831, 11.208], [6.62, 9.999, 7.651], [1.799, 3.466, 8.599], [5.679, 4.941, 7.426], [5.818, 0.955, 5.478], [1.264, 8.235, 11.485], [1.825, 1.175, 6.333], [6.017, 8.567, 11.679], [1.164, 7.209, 6.544], [4.845, 2.131, 6.028], [5.746, 4.946, 5.793], [6.499, 3.605, 9.679], [6.968, 2.232, 11.882], [1.703, 10.051, 6.338], [0.852, 1.446, 10.382], [3.949, 5.977, 13.858], [7.952, 6.277, 11.722], [4.781, 3.504, 11.552], [5.318, 7.782, 7.666], [0.31, 5.913, 7.118], [3.46, 8.271, 5.992], [2.26, 3.803, 12.104], [8.858, 8.914, 8.817], [5.643, 9.071, 8.6], [2.549, 8.995, 10.852], [2.117, 8.838, 8.417], [7.311, 4.863, 5.328], [4.976, 3.59, 5.277], [1.847, 2.175, 7.621], [2.095, 8.552, 6.818], [9.472, 7.495, 9.404], [0.337, 9.164, 12.416], [7.816, 0.519, 10.084], [9.296, 1.217, 6.159], [3.554, 3.147, 13.99], [3.087, 3.874, 9.513], [4.357, 10.012, 8.918], [9.771, 6.56, 8.143], [8.361, 6.638, 10.211], [6.4, 3.652, 8.11], [5.002, 7.804, 6.066], [8.697, 2.614, 5.583], [0.308, 7.634, 10.322], [8.28, 0.032, 5.609], [10.371, 0.242, 9.942], [8.765, 0.591, 12.63], [4.604, 8.069, 12.292], [9.013, 0.015, 9.103], [7.465, 0.719, 11.663], [2.021, 7.222, 12.53], [6.719, 10.214, 6.014], [3.318, 1.574, 5.755], [5.481, 2.404, 7.539], [0.507, 1.753, 11.94], [9.968, 1.547, 13.15], [8.514, 4.124, 6.14], [2.31, 0.821, 9.939], [6.064, 8.851, 5.389], [6.352, 3.581, 11.269], [7.106, 7.535, 12.283], [1.253, 4.799, 7.85], [3.602, 6.811, 12.503], [6.327, 2.361, 21.9], [7.116, 9.522, 19.835], [7.791, 2.358, 23.292], [0.28, 0.816, 14.368], [0.449, 2.518, 18.067], [1.074, 5.861, 21.903], [1.074, 9.365, 21.899], [1.076, 2.364, 21.909], [9.049, 9.374, 21.702], [3.838, 7.615, 23.658], [5.863, 2.525, 17.938], [1.613, 0.576, 16.872], [9.23, 2.887, 13.804], [6.644, 4.106, 23.722], [3.801, 9.375, 21.703], [0.804, 2.179, 15.9], [5.592, 4.069, 20.077], [3.836, 4.113, 23.669], [5.214, 7.609, 22.193], [7.796, 5.858, 23.291], [8.864, 9.074, 18.735], [1.399, 7.614, 23.712], [9.052, 2.362, 21.71], [5.208, 0.611, 22.192], [4.197, 3.496, 17.993], [0.652, 9.018, 17.528], [10.18, 7.088, 14.631], [10.458, 0.614, 22.194], [5.835, 0.564, 20.169], [4.584, 7.623, 17.594], [10.05, 7.461, 18.365], [6.649, 7.609, 23.718], [1.992, 6.01, 19.826], [6.757, 2.321, 19.628], [7.796, 9.363, 23.288], [1.74, 2.45, 19.748], [7.2, 10.445, 16.569], [0.583, 0.745, 20.023], [2.546, 5.861, 23.288], [6.323, 9.36, 21.903], [2.545, 2.362, 23.297], [9.084, 4.113, 23.666], [2.827, 4.289, 19.308], [1.392, 0.611, 23.721], [8.25, 0.913, 19.343], [6.524, 7.586, 20.15], [0.368, 7.436, 20.091], [8.105, 3.866, 19.286], [9.083, 0.61, 23.667], [0.351, 4.119, 20.092], [0.73, 5.799, 18.084], [6.843, 5.68, 19.516], [6.641, 0.611, 23.718], [5.761, 8.496, 16.046], [3.834, 0.614, 23.665], [1.395, 4.115, 23.723], [10.461, 7.614, 22.19], [9.914, 0.338, 18.471], [0.069, 9.026, 14.33], [10.46, 4.11, 22.198], [6.007, 9.204, 18.184], [9.051, 5.864, 21.706], [9.088, 7.615, 23.659], [3.803, 5.859, 21.706], [2.545, 9.366, 23.287], [3.801, 2.366, 21.711], [5.208, 4.107, 22.197], [7.303, 3.301, 15.437], [6.325, 5.857, 21.907], [9.808, 4.283, 18.34], [9.371, 0.894, 16.578], [1.81, 9.102, 15.329], [3.97, 5.842, 15.218], [9.742, 3.626, 16.177], [7.106, 4.899, 11.842], [4.299, 4.553, 15.773], [1.248, 3.278, 14.24], [3.577, 3.463, 15.302], [9.465, 6.183, 13.953], [8.627, 3.716, 15.011], [5.556, 5.86, 18.074], [3.316, 1.923, 18.788], [8.586, 6.112, 18.347], [1.931, 9.585, 16.778], [8.873, 9.523, 15.176], [6.348, 9.391, 16.821], [8.453, 10.468, 16.04], [2.868, 2.863, 16.312], [2.314, 3.394, 13.412], [8.72, 5.22, 14.628], [9.322, 6.219, 12.594], [3.62, 6.768, 16.094], [3.228, 9.25, 17.411], [3.283, 7.196, 19.127]]}, "structure_after_r2SCAN": {"cell_angstrom": [10.5, 10.5, 29.0], "elements": "O O O O Si O Si O O O O O Si O O Si Si Si O Si Si O O O Si O Si O O Si O O O Si O O O O O Si Si O O Si O O O O O Si Si O O O O O O Si Si O Si O O O Si Si O O Si O O Si O Hf Hf O O O O O O O O O O O O Hf O O Hf Hf O O O Hf Hf O O Hf O Hf Hf O Hf Hf Hf Hf O O Hf O Hf O O O O O O O O O O Hf O O O O Hf Hf Hf Hf O O O O Hf O Hf O O Hf O O B O O O O B B P O O O P O B B O B O O O O O", "tags": "0100111100100001010001101111000100100000111011001000101111110001101011012121122222111221122212221112111211211122221211112111212221121222222121111111111111111111111111", "positions_angstrom": [[7.958, 3.794, 7.637], [6.126, 8.53, 10.042], [5.118, 6.359, 5.337], [9.864, 5.05, 6.086], [2.844, 9.826, 9.501], [0.703, 2.89, 9.677], [3.471, 4.244, 11.034], [6.396, 10.112, 12.094], [9.252, 0.925, 7.788], [0.346, 1.408, 5.655], [3.774, 5.834, 11.153], [6.62, 9.999, 7.651], [1.799, 3.466, 8.599], [5.679, 4.941, 7.426], [5.818, 0.955, 5.478], [1.285, 8.205, 11.464], [1.825, 1.175, 6.333], [6.041, 8.581, 11.675], [1.164, 7.209, 6.544], [4.845, 2.131, 6.028], [5.746, 4.946, 5.793], [6.521, 3.606, 9.674], [7.002, 2.245, 11.88], [1.703, 10.051, 6.338], [0.879, 1.433, 10.367], [4.029, 5.922, 13.781], [7.96, 6.28, 11.739], [4.796, 3.487, 11.517], [5.318, 7.782, 7.666], [0.31, 5.913, 7.118], [3.46, 8.271, 5.992], [2.294, 3.814, 12.077], [8.858, 8.914, 8.817], [5.643, 9.071, 8.6], [2.552, 8.999, 10.848], [2.117, 8.838, 8.417], [7.311, 4.863, 5.328], [4.976, 3.59, 5.277], [1.847, 2.175, 7.621], [2.095, 8.552, 6.818], [9.48, 7.494, 9.405], [0.329, 9.106, 12.394], [7.845, 0.531, 10.086], [9.296, 1.217, 6.159], [3.641, 3.099, 13.901], [3.099, 3.869, 9.488], [4.357, 10.012, 8.918], [9.771, 6.56, 8.143], [8.387, 6.64, 10.233], [6.4, 3.652, 8.11], [5.002, 7.804, 6.066], [8.697, 2.614, 5.583], [0.338, 7.603, 10.296], [8.28, 0.032, 5.609], [10.403, 0.23, 9.917], [8.804, 0.581, 12.611], [4.624, 8.072, 12.27], [9.028, 0.013, 9.102], [7.493, 0.73, 11.666], [2.059, 7.194, 12.502], [6.719, 10.214, 6.014], [3.318, 1.574, 5.755], [5.481, 2.404, 7.539], [0.573, 1.711, 11.93], [10.034, 1.498, 13.134], [8.514, 4.124, 6.14], [2.335, 0.825, 9.919], [6.064, 8.851, 5.389], [6.37, 3.584, 11.263], [7.133, 7.556, 12.284], [1.253, 4.799, 7.85], [3.645, 6.795, 12.463], [6.559, 2.24, 21.84], [7.275, 9.396, 19.768], [8.024, 2.238, 23.233], [0.36, 0.746, 14.331], [0.641, 2.415, 18.007], [1.306, 5.74, 21.843], [1.306, 9.245, 21.84], [1.309, 2.243, 21.85], [9.282, 9.253, 21.642], [4.07, 7.494, 23.599], [6.052, 2.431, 17.872], [1.814, 0.475, 16.749], [9.334, 2.862, 13.768], [6.876, 3.986, 23.662], [4.033, 9.254, 21.643], [0.962, 2.094, 15.866], [5.77, 3.953, 20.012], [4.068, 3.992, 23.61], [5.446, 7.488, 22.133], [8.028, 5.737, 23.232], [9.03, 8.943, 18.694], [1.631, 7.493, 23.652], [9.284, 2.241, 21.65], [5.44, 0.49, 22.132], [4.398, 3.416, 17.912], [0.824, 8.936, 17.481], [10.24, 7.035, 14.652], [10.69, 0.493, 22.135], [6.006, 0.447, 20.104], [4.754, 7.509, 17.529], [10.232, 7.35, 18.292], [6.881, 7.488, 23.658], [2.163, 5.89, 19.756], [6.929, 2.203, 19.568], [8.029, 9.242, 23.229], [1.951, 2.333, 19.673], [7.322, 10.39, 16.553], [0.775, 0.634, 19.96], [2.778, 5.74, 23.229], [6.556, 9.24, 21.843], [2.777, 2.242, 23.237], [9.316, 3.992, 23.606], [3.005, 4.179, 19.228], [1.624, 0.49, 23.661], [8.418, 0.786, 19.321], [6.661, 7.455, 20.081], [0.548, 7.32, 20.018], [8.286, 3.745, 19.245], [9.315, 0.49, 23.607], [0.554, 4.001, 20.032], [0.902, 5.686, 18.017], [7.012, 5.56, 19.435], [6.873, 0.49, 23.658], [5.914, 8.418, 15.967], [4.066, 0.493, 23.606], [1.628, 3.994, 23.664], [10.693, 7.493, 22.13], [10.07, 0.217, 18.449], [0.16, 8.967, 14.314], [10.692, 3.99, 22.138], [6.173, 9.074, 18.128], [9.283, 5.743, 21.646], [9.32, 7.494, 23.599], [4.036, 5.738, 21.646], [2.777, 9.245, 23.227], [4.033, 2.245, 21.651], [5.44, 3.987, 22.137], [7.418, 3.184, 15.422], [6.557, 5.736, 21.847], [9.984, 4.174, 18.308], [9.518, 0.796, 16.579], [1.934, 8.976, 15.258], [4.119, 5.755, 15.136], [9.856, 3.514, 16.159], [7.087, 4.918, 11.839], [4.478, 4.468, 15.667], [1.342, 3.222, 14.22], [3.714, 3.397, 15.214], [9.496, 6.136, 13.99], [8.735, 3.637, 15.01], [5.725, 5.73, 17.991], [3.515, 1.83, 18.685], [8.766, 6.0, 18.322], [2.094, 9.478, 16.697], [8.966, 9.467, 15.143], [6.488, 9.308, 16.76], [8.574, 10.404, 16.028], [3.015, 2.814, 16.236], [2.384, 3.359, 13.368], [8.8, 5.152, 14.686], [9.304, 6.185, 12.637], [3.786, 6.661, 16.04], [3.387, 9.127, 17.328], [3.451, 7.066, 19.046]]}, "run_times": ["melt and quench of 2 cells with the learned potential PET-MAD, 64 runs (166 atoms): 1,981 to 5,864 s each on 4 vCPUs (AMD EPYC, Intel Xeon).", "r²SCAN relaxation, 127 runs (166 atoms): 99 to 917 s each on 16 vCPUs (AMD EPYC, Intel Xeon).", "HSE06 single point, 4 runs (166 atoms): 399 to 1,049 s each on 16 vCPUs (AMD EPYC, Intel Xeon)."]}